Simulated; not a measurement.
{"formula": "KHI", "space_group": "R3m", "property": "orbital make-up of the electronic states", "method": {"name": "r²SCAN+rVV10, with Löwdin's projections of the states", "program": "our DFT code", "known_error": "In our tests on 61 crystals, our DFT code and VASP agreed within 0.05 eV on a centre and 1 point on a share nine times in ten, but another choice of orbitals often changes a share by 10 to 60% of itself, and typically moves a centre by 0.1 eV, or by 0.3 for an early metal's d and 0.7 for a metal's p."}, "notes": ["Our DFT code projects the states on free atoms' orbitals, made orthogonal by Löwdin's method, and our own script averages over energy, so counts and shares are approximate.", "A shell's centre is the mean energy of the middle 80% of its filled states, over all its element's atoms, and its marks are the means around their 10% and 90% points. Its count includes its share of the bonds, so a formally empty shell has one too.", "Energies are from the valence-band top, and states are counted down to −12 eV, or −17 for K 3p and I 5p. A shell may have gaps between its marks, so its centre is a mean and needn't be a level. Weight in a distant band can pull a mark far out, and the centre too.", "The shares of the highest filled and the lowest empty state are means over any states that are degenerate with them. Those within 0.3 eV can differ, since a flatter band nearby can outweigh that state.", "These states are calculated without spin–orbit coupling, which would split I 5p.", "The remaining notes are on the crystal's structure and ground state.", "The gap in r²SCAN+rVV10 is typically 20 to 30% too narrow, by our tests.", "With spin–orbit coupling a gap in r²SCAN+rVV10 is usually too narrow, so it needn't be nearer the real one than the gap without."], "caution": "Some of these results are doubtful; see the notes after them.", "values": {"filled_shells": {"K 3p": {"electrons_per_atom": 6.0, "centre_eV": -12.41, "lower_mark_eV": -12.6, "upper_mark_eV": -12.2}, "H 1s": {"electrons_per_atom": 1.0, "centre_eV": -5.77, "lower_mark_eV": -5.8, "upper_mark_eV": -5.3}, "I 5p": {"electrons_per_atom": 5.7, "centre_eV": -0.58, "lower_mark_eV": -1.1, "upper_mark_eV": -0.2}}, "shares_within_0.3_eV_of_the_valence_band_top_percent": {"I 5p": 99, "the rest": 1}, "shares_within_0.3_eV_of_the_conduction_band_bottom_percent": {"H 1s": 18, "I 5p": 4, "the rest": 79}, "shares_of_the_highest_filled_state_percent": {"I 5p": 99, "the rest": 1}, "shares_of_the_lowest_empty_state_percent": {"H 1s": 19, "I 5p": 4, "the rest": 77}}, "structure": {"cell": {"a": 4.875, "c": 25.907}, "sites": [["K", "3a", 0, 0, 0], ["K", "3a", 0, 0, 0.1683], ["H", "3a", 0, 0, 0.3214], ["H", "3a", 0, 0, 0.3503], ["I", "3a", 0, 0, 0.5817], ["I", "3a", 0, 0, 0.754]], "relaxed_in": "r²SCAN+rVV10", "starting_structure": "a calculated one from the Alexandria database"}, "ground_state": {"method": "r²SCAN+rVV10", "program": "our DFT code", "energy_above_hull_meV_per_atom": 7, "magnetic_order": "none"}, "notes_on_the_results": {"notes": ["The highest energy at which K 3p holds most of the states is −12.23 eV, and the next band begins 1.30 eV above that.", "The rest of the states lies in shells that aren't named, such as most elements' outer s, or in no orbital, as between the atoms. At the conduction-band bottom it is so large that the named shells are a poor description. Most metals' empty p shells aren't projected on, so their neighbours' counts and shares take in part of that weight."]}, "run_times": {"this_property": ["Our DFT code, r²SCAN+rVV10 single point with density of states (6 atoms, 6×6×6 k-mesh, 13×13×13 k-mesh for the density of states): 25 s on 16 vCPUs (Intel Xeon)."]}}